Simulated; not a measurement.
{"formula": "Hg3(SO4)2(OH)2·H2O", "space_group": "C2/c", "property": "band gap under pressure", "method": {"name": "r²SCAN+rVV10, from cells of slightly less and more volume with the shape and atoms relaxed, at 0 K", "program": "dft", "known_error": "In our tests of r²SCAN on nine mostly stiff crystals without moments, the gap's dE/d ln V was on average 1.0 eV from the measured one and its dE/dP 7 meV per GPa, though a soft crystal's error per GPa can be many times that."}, "notes": ["Its molecules, chains or layers are only weakly bound to one another, so the modulus, and any slope per GPa, is rough.", "The slopes leave out spin–orbit coupling, which can change them.", "The remaining notes are on the crystal's structure and ground state.", "The gap in r²SCAN+rVV10 is typically 20 to 30% too narrow, by our tests."], "caution": "Some of these results are doubtful; see the notes after them.", "values": {"gap_slope_with_pressure_meV_per_GPa": 2.0, "gap_slope_with_log_volume_eV": -0.09, "least_direct_gap_slope_with_log_volume_eV": -0.4, "hydrostatic_bulk_modulus_GPa": 48.0}, "structure": {"cell": {"a": 7.032, "b": 8.95, "c": 14.352, "beta": 98.94}, "sites": [["Hg", "4c", 0.25, 0.25, 0], ["Hg", "8f", 0.2525, 0.0654, 0.3509], ["H", "8f", 0.0929, 0.263, 0.7885], ["H", "8f", 0.0928, 0.3088, 0.1507], ["S", "8f", 0.221, 0.0893, 0.6045], ["O", "4e", 0, 0.6708, 0.25], ["O", "8f", 0.0863, 0.1617, 0.5297], ["O", "8f", 0.1217, 0.0033, 0.6696], ["O", "8f", 0.1382, 0.4972, 0.9363], ["O", "8f", 0.1577, 0.2887, 0.3384], ["O", "8f", 0.2226, 0.3341, 0.1383]], "relaxed_in": "r²SCAN+rVV10", "starting_structure": "a measured one from the Crystallography Open Database"}, "ground_state": {"method": "r²SCAN+rVV10", "program": "dft", "energy_above_hull_meV_per_atom": 0, "band_gap_eV": 2.33, "band_gap_with_spin_orbit_eV": 2.29, "magnetic_order": "none"}, "notes_on_the_results": {"notes": ["With 2% less and more volume (steps of 0.02 in ln V), and the shape and atoms relaxed, the pressure changes by +1.03 and −0.89 GPa, which is a bulk modulus of 48.0 GPa. Each 1% of volume changes a by 0.43%, b by 0.08% and c by 0.48%, and the angles too.", "The r²SCAN+rVV10 gap changes by +3 meV when squeezed and by −1 meV when stretched, so dE/d ln V is −0.09 eV and dE/dP is 2.0 meV per GPa. The two sides differ, so that slope is rough.", "The least direct gap changes by +8 meV when squeezed and by −8 meV when stretched, so its dE/d ln V is −0.40 eV and its dE/dP is 8.3 meV per GPa.", "A slope of under 1 eV in the volume is within the method's error, so even its sign is unsure."]}, "run_times": {"this_property": ["r²SCAN+rVV10 relaxation in a fixed cell, 7 runs (40 atoms, 96 k-points): from 23 s (1 step) to 68 s (8 steps) on 16 vCPUs (AMD EPYC), summing to 5.9 min.", "r²SCAN+rVV10 single point with band energies, 3 runs (40 atoms, 24 k-points, bands at 42 k-points): 18 s each on 16 vCPUs (AMD EPYC), summing to 54 s.", "Together these used 1.8 vCPU-hours."]}}